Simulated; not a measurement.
{"material": "amorphous SiO₂/largely crystalline HfO₂ with an oxide layer of 50% Ti and 50% U", "family": "dipole layers between amorphous silica and largely crystalline hafnia", "design": {"dopant": "U", "codopant": "Ti", "share": 50}, "added_cations_1e14_per_cm2": {"Ti": 3.63, "U": 3.63}, "method": "Learned potentials made this structure. NEP89 quenched the two films, and PET-MAD relaxed them, and then, with every mass set to 25 u, melted the middle of the stack at 5000 K, held it at 3200 K for 4.5 ps, cooled it to 1400 K in 9 ps and then to 100 K, and relaxed it. r²SCAN at 500 eV (PAW, Γ point, dipole correction) then relaxed it for up to 12 steps, towards 0.12 eV/Å. Atoms tagged 0 stayed where the potentials put them, and those tagged 2 moved as one body. The undoped stacks' and crystalline oxides' values were calculated beforehand in the DFT code, with the same PAW files. A threshold shift is the vacuum step of a blank, which is the same stack with a layer of HfO₂, less this stack's.", "check_against_measurements": "This method missed its check: for six elements, differences between mean shifts were 0.32 V off, where 0.25 was allowed and predicting no change gives 0.44. That supports a large change's direction, and not its size. The other quantities are unchecked. Measured with Ti alone, in other stacks: about +0.25 V for 1 nm of its oxide (Maeng et al., Applied Physics Letters 96, 082905, 2010). No measured shift was compared for U.", "limits": "There is no silicon channel, gate metal or fixed charge, and the layer was put at the interface by hand. The potentials have no explicit long-range electrostatics. PET-MAD's energies favour large dipoles more than r²SCAN's do, so it probably exaggerates differences between layers. The slab's free faces can set its gap. The melt's height is fixed by an assumed volume for each oxide, which the added thickness mostly repeats.", "note": "This is one small glass. Its step scatters from glass to glass by 0.6 to 1.2 V, depending on the layer, so only the mean of many is a prediction. A state's shares are as the DFT code divides it among the atoms, and another division would give other shares.", "zero_of_the_shifts": "The blank only adds HfO₂ to HfO₂, which should shift nothing, yet its vacuum step lies 0.26 ± 0.05 V from that of the stack with no layer, for an unknown cause. So the zero of these shifts is unsure by about that much, and those from the blank were mostly more negative than the measured ones. This layer's mean shift is negative from the blank and positive from the stack with no layer, so the calculation doesn't show which way it moves a threshold.", "threshold_shift_of_all_cells_V": {"mean": -0.193, "standard_error": 0.068, "cells": 116, "mean_from_the_stack_with_no_layer": 0.072}, "r2SCAN": {"vacuum_step_hafnia_less_silica_eV": -1.61, "slab_gap_eV": 1.792, "highest_filled_state_shares": {"O": 0.95, "Si": 0.0, "Hf": 0.05, "Ti": 0.0, "U": 0.0}, "lowest_empty_state_shares": {"O": 0.11, "Si": 0.0, "Hf": 0.0, "Ti": 0.01, "U": 0.88}, "threshold_shift_V": 0.32, "largest_force_left_eV_per_angstrom": 0.084, "dopants": {"Ti": {"effective_coordination_number": 4.16, "oxygen_bond_angstrom": 1.841, "share_of_its_oxygens_on_Si": 0.47, "share_of_its_oxygens_on_Hf": 0.13}, "U": {"effective_coordination_number": 3.96, "oxygen_bond_angstrom": 1.988, "share_of_its_oxygens_on_Si": 0.17, "share_of_its_oxygens_on_Hf": 0.39}}, "Si_O_Si_bridges": 42, "oxygens_on_one_Si": 12, "O_O_bonds": 0}, "structure_from_the_learned_potentials": {"cell_angstrom": [10.5, 10.5, 30.0], "elements": "O O O Si O Si Si Si Si O O O Si O O Si O O Si O Si O O Si O Si O Si O Si O O O O O Si O O Si O Si O O O O O O Si O O O O O O O Si O Si Si Si Si O Si O O O O O Si O O O O Hf O Hf Hf O O O O O O O O O Hf Hf O O O Hf O Hf O O O O Hf O Hf O O O Hf O Hf Hf O O O O Hf Hf Hf O Hf Hf O Hf O O O Hf Hf Hf O O O Hf O Hf O O O O O O O O Hf O O O O Ti O O O O O O O O Ti O O O O O U Ti O U U O U O O O O Ti", "tags": "1010011110010111110000110000100011111101010100100001000111101011010101002212212212222111212111222221221121112122122111121111221212211121211112221111111111111111111111111111", "positions_angstrom": [[2.068, 4.96, 10.816], [8.64, 5.703, 7.719], [2.032, 9.732, 9.333], [5.654, 4.928, 6.909], [6.681, 10.021, 9.019], [5.384, 0.409, 8.879], [1.444, 4.543, 12.285], [4.888, 7.692, 11.547], [1.324, 4.662, 9.395], [6.353, 4.644, 8.356], [8.553, 8.902, 7.601], [1.299, 2.927, 12.29], [1.719, 0.686, 8.7], [7.8, 0.378, 12.016], [7.711, 7.758, 9.713], [9.105, 0.542, 11.09], [6.273, 2.619, 12.517], [2.517, 0.576, 12.394], [2.967, 1.622, 6.131], [2.766, 3.223, 5.82], [8.082, 9.222, 9.098], [2.188, 3.916, 8.189], [10.482, 0.647, 11.919], [1.374, 1.437, 11.659], [8.873, 7.211, 5.572], [7.969, 4.474, 8.566], [9.904, 9.843, 5.56], [2.728, 4.519, 6.774], [9.082, 3.148, 12.269], [0.227, 0.651, 6.101], [0.451, 7.987, 6.942], [4.494, 1.259, 5.638], [8.584, 8.296, 17.109], [9.232, 9.828, 10.03], [8.155, 4.415, 10.151], [3.297, 8.784, 9.019], [8.903, 1.832, 10.124], [2.544, 4.903, 13.419], [8.563, 2.838, 6.178], [1.594, 1.59, 10.043], [8.208, 5.837, 6.148], [5.095, 0.954, 10.38], [2.876, 1.287, 7.725], [9.693, 8.136, 20.711], [8.455, 3.114, 7.792], [5.592, 3.574, 6.044], [0.062, 5.383, 12.587], [9.53, 8.482, 6.388], [0.432, 0.506, 7.717], [6.58, 5.996, 6.101], [1.726, 0.815, 5.439], [3.94, 8.134, 10.335], [4.114, 5.325, 7.035], [0.811, 6.047, 8.728], [7.326, 1.817, 5.763], [7.219, 7.431, 11.203], [4.365, 9.768, 8.303], [3.471, 0.515, 13.705], [9.242, 6.176, 13.207], [1.43, 6.865, 7.476], [2.291, 9.925, 16.307], [1.761, 5.754, 6.325], [9.227, 3.309, 10.669], [0.056, 3.79, 9.883], [8.563, 4.352, 5.492], [3.949, 7.512, 12.826], [5.712, 1.647, 7.876], [5.906, 6.416, 11.229], [5.797, 2.002, 6.306], [6.212, 8.69, 11.716], [2.737, 7.598, 8.106], [9.898, 2.016, 5.797], [8.341, 2.924, 22.748], [9.815, 9.923, 24.132], [5.745, 0.877, 16.417], [9.817, 2.923, 24.132], [1.978, 8.173, 23.029], [9.713, 1.255, 20.723], [0.611, 4.671, 24.5], [3.091, 6.423, 22.745], [5.806, 7.741, 16.587], [5.812, 6.425, 22.551], [8.67, 1.174, 24.561], [3.418, 4.673, 24.559], [8.339, 6.426, 22.748], [0.648, 9.527, 15.996], [5.472, 2.882, 20.372], [2.879, 8.248, 19.141], [0.61, 8.174, 24.503], [2.594, 0.872, 17.017], [5.81, 9.924, 22.551], [5.49, 9.909, 20.411], [1.694, 4.689, 20.897], [0.312, 6.418, 20.451], [0.564, 2.922, 22.544], [5.859, 1.173, 24.508], [3.093, 2.924, 22.744], [8.67, 8.176, 24.561], [4.564, 2.922, 24.135], [1.606, 2.987, 18.903], [7.228, 1.175, 23.036], [3.417, 1.174, 24.558], [7.547, 9.671, 14.844], [6.738, 9.715, 18.658], [7.229, 4.674, 23.035], [9.665, 4.698, 20.687], [5.509, 6.452, 20.452], [0.252, 9.944, 20.493], [0.562, 9.922, 22.545], [6.959, 4.628, 20.792], [0.562, 6.424, 22.546], [8.671, 4.676, 24.56], [8.284, 8.126, 19.231], [7.226, 8.175, 23.038], [1.98, 4.672, 23.029], [1.715, 1.206, 20.882], [2.88, 4.668, 19.175], [2.882, 1.148, 19.17], [6.944, 8.199, 20.855], [4.562, 9.923, 24.135], [9.345, 6.392, 18.919], [6.94, 1.095, 20.811], [6.805, 6.467, 18.88], [8.2, 4.7, 19.165], [1.979, 1.174, 23.028], [9.815, 6.424, 24.132], [1.707, 8.183, 20.903], [5.859, 4.673, 24.505], [6.747, 2.745, 18.765], [4.562, 6.422, 24.135], [5.814, 2.923, 22.55], [8.282, 1.252, 19.247], [7.554, 2.71, 15.078], [3.074, 4.843, 17.129], [3.417, 8.173, 24.557], [4.397, 8.143, 20.632], [0.61, 1.174, 24.5], [4.408, 1.173, 20.683], [0.031, 5.858, 16.538], [1.301, 3.138, 15.684], [0.293, 2.983, 20.427], [3.09, 9.924, 22.745], [8.339, 9.924, 22.748], [5.858, 8.173, 24.51], [9.296, 2.992, 18.917], [3.242, 6.444, 14.097], [2.967, 9.962, 14.825], [7.156, 4.662, 17.139], [9.238, 9.95, 19.086], [5.015, 3.4, 16.302], [1.554, 9.921, 19.019], [4.635, 5.802, 15.117], [4.053, 2.882, 18.849], [4.963, 0.146, 13.218], [6.733, 2.401, 16.672], [1.673, 6.47, 18.956], [4.093, 9.958, 18.937], [4.418, 4.692, 20.583], [8.089, 1.131, 17.175], [2.654, 8.55, 17.099], [3.063, 3.151, 15.997], [7.675, 3.394, 13.416], [8.056, 5.16, 13.697], [5.554, 5.872, 16.937], [7.073, 9.744, 16.569], [4.252, 6.445, 18.717], [0.204, 7.587, 16.177], [8.522, 7.065, 12.047], [1.906, 7.182, 14.936], [9.682, 7.206, 14.361], [3.519, 1.987, 14.373], [6.044, 0.887, 11.973]]}, "structure_after_r2SCAN": {"cell_angstrom": [10.5, 10.5, 30.0], "elements": "O O O Si O Si Si Si Si O O O Si O O Si O O Si O Si O O Si O Si O Si O Si O O O O O Si O O Si O Si O O O O O O Si O O O O O O O Si O Si Si Si Si O Si O O O O O Si O O O O Hf O Hf Hf O O O O O O O O O Hf Hf O O O Hf O Hf O O O O Hf O Hf O O O Hf O Hf Hf O O O O Hf Hf Hf O Hf Hf O Hf O O O Hf Hf Hf O O O Hf O Hf O O O O O O O O Hf O O O O Ti O O O O O O O O Ti O O O O O U Ti O U U O U O O O O Ti", "tags": "1010011110010111110000110000100011111101010100100001000111101011010101002212212212222111212111222221221121112122122111121111221212211121211112221111111111111111111111111111", "positions_angstrom": [[2.1, 4.972, 10.792], [8.64, 5.703, 7.719], [2.021, 9.728, 9.342], [5.654, 4.928, 6.909], [6.681, 10.021, 9.019], [5.394, 0.429, 8.897], [1.512, 4.56, 12.267], [4.922, 7.661, 11.538], [1.34, 4.669, 9.384], [6.353, 4.644, 8.356], [8.553, 8.902, 7.601], [1.339, 2.948, 12.293], [1.719, 0.686, 8.7], [7.817, 0.435, 12.032], [7.734, 7.749, 9.708], [9.125, 0.552, 11.095], [6.336, 2.741, 12.558], [2.542, 0.62, 12.455], [2.967, 1.622, 6.131], [2.766, 3.223, 5.82], [8.082, 9.222, 9.098], [2.188, 3.916, 8.189], [10.505, 0.665, 11.923], [1.404, 1.452, 11.673], [8.873, 7.211, 5.572], [7.969, 4.474, 8.566], [9.904, 9.843, 5.56], [2.728, 4.519, 6.774], [9.158, 3.194, 12.258], [0.227, 0.651, 6.101], [0.451, 7.987, 6.942], [4.494, 1.259, 5.638], [8.741, 8.26, 17.082], [9.22, 9.827, 10.053], [8.171, 4.416, 10.15], [3.288, 8.776, 9.042], [8.918, 1.84, 10.129], [2.66, 4.914, 13.357], [8.563, 2.838, 6.178], [1.619, 1.584, 10.056], [8.208, 5.837, 6.148], [5.148, 1.036, 10.386], [2.876, 1.287, 7.725], [9.882, 8.02, 20.721], [8.455, 3.114, 7.792], [5.592, 3.574, 6.044], [0.15, 5.411, 12.617], [9.53, 8.482, 6.388], [0.432, 0.506, 7.717], [6.58, 5.996, 6.101], [1.726, 0.815, 5.439], [3.933, 8.121, 10.364], [4.114, 5.325, 7.035], [0.811, 6.047, 8.728], [7.326, 1.817, 5.763], [7.239, 7.383, 11.186], [4.358, 9.786, 8.366], [3.55, 0.516, 13.717], [9.32, 6.19, 13.21], [1.43, 6.865, 7.476], [2.467, 9.794, 16.314], [1.761, 5.754, 6.325], [9.256, 3.322, 10.649], [0.082, 3.788, 9.875], [8.563, 4.352, 5.492], [4.026, 7.492, 12.86], [5.712, 1.647, 7.876], [5.918, 6.373, 11.193], [5.797, 2.002, 6.306], [6.256, 8.632, 11.731], [2.737, 7.598, 8.106], [9.898, 2.016, 5.797], [8.539, 2.807, 22.754], [10.013, 9.806, 24.138], [5.909, 0.907, 16.438], [10.015, 2.806, 24.138], [2.176, 8.056, 23.035], [9.915, 1.148, 20.733], [0.809, 4.554, 24.506], [3.289, 6.306, 22.751], [6.085, 7.54, 16.608], [6.01, 6.308, 22.557], [8.868, 1.058, 24.567], [3.616, 4.556, 24.565], [8.537, 6.31, 22.755], [0.828, 9.427, 16.066], [5.691, 2.775, 20.378], [3.102, 8.116, 19.136], [0.808, 8.057, 24.509], [2.801, 0.727, 17.055], [6.009, 9.807, 22.557], [5.693, 9.785, 20.435], [1.897, 4.577, 20.892], [0.525, 6.321, 20.453], [0.762, 2.806, 22.55], [6.057, 1.056, 24.514], [3.291, 2.807, 22.75], [8.868, 8.059, 24.567], [4.763, 2.805, 24.141], [1.846, 2.852, 18.908], [7.426, 1.058, 23.042], [3.615, 1.057, 24.564], [7.564, 9.643, 14.872], [6.931, 9.596, 18.672], [7.428, 4.557, 23.041], [9.876, 4.595, 20.68], [5.725, 6.314, 20.448], [0.453, 9.822, 20.503], [0.76, 9.805, 22.552], [7.168, 4.517, 20.808], [0.76, 6.307, 22.552], [8.869, 4.559, 24.566], [8.485, 8.011, 19.238], [7.424, 8.058, 23.044], [2.178, 4.555, 23.035], [1.909, 1.085, 20.894], [3.09, 4.57, 19.204], [3.097, 1.008, 19.227], [7.144, 8.083, 20.846], [4.76, 9.806, 24.142], [9.584, 6.31, 18.891], [7.14, 0.986, 20.798], [7.032, 6.313, 18.887], [8.435, 4.592, 19.177], [2.177, 1.057, 23.034], [10.013, 6.307, 24.138], [1.907, 8.057, 20.899], [6.057, 4.556, 24.511], [6.999, 2.716, 18.784], [4.76, 6.305, 24.141], [6.012, 2.806, 22.556], [8.505, 1.153, 19.262], [7.77, 2.623, 15.059], [3.146, 4.698, 17.113], [3.615, 8.056, 24.563], [4.604, 8.004, 20.619], [0.808, 1.057, 24.506], [4.613, 1.071, 20.698], [-0.02, 5.759, 16.38], [1.53, 2.965, 15.8], [0.508, 2.866, 20.426], [3.288, 9.807, 22.751], [8.537, 9.808, 22.754], [6.056, 8.056, 24.516], [9.542, 2.876, 18.911], [3.348, 6.395, 14.115], [3.084, 9.912, 14.808], [7.522, 4.608, 17.097], [9.438, 9.838, 19.104], [5.353, 3.524, 16.429], [1.772, 9.79, 19.036], [4.763, 5.794, 15.145], [4.277, 2.757, 18.811], [5.024, 0.182, 13.163], [6.989, 2.381, 16.675], [1.886, 6.352, 18.95], [4.314, 9.84, 18.962], [4.62, 4.557, 20.604], [8.264, 1.01, 17.18], [2.931, 8.451, 17.092], [3.269, 2.926, 16.225], [7.793, 3.414, 13.438], [8.179, 5.17, 13.799], [5.808, 5.678, 16.884], [7.176, 9.683, 16.608], [4.47, 6.264, 18.709], [0.279, 7.493, 16.156], [8.54, 6.99, 12.033], [1.968, 7.099, 14.968], [9.77, 7.279, 14.325], [3.673, 1.955, 14.468], [6.089, 1.023, 11.971]]}, "run_times": ["melt and quench of 2 cells with the learned potential PET-MAD, 64 runs (172 atoms): 2,239 to 7,518 s each on 4 vCPUs (AMD EPYC, Intel Xeon).", "r²SCAN relaxation, 127 runs (172 atoms): 419 to 7,161 s each on 16 vCPUs (AMD EPYC, Intel Xeon).", "HSE06 single point, 3 runs (172 atoms): 728 to 854 s each on 16 vCPUs (AMD EPYC)."]}